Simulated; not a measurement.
{"formula": "Ag2ZnGeS4", "space_group": "Pmn2_1", "property": "vacancy", "of": {"defect": "Zn vacancy", "charge": 0}, "method": {"name": "r²SCAN supercell, relaxed in a fixed cell", "program": "dft", "known_error": "In 25 pure metals the vacancy's energy was 0.3 eV from the measured one on average and up to 1.1 eV off, and five vacancies other than O's in compounds with a gap were 0.2 to 1.1 eV too low; no alloy or metallic compound was checked, and of magnetic compounds only two oxides, whose O vacancies were 0.3 and 0.9 eV too high."}, "notes": ["It is in a supercell of 64 atoms that repeats every 12.2 Å.", "In the compound the chemical potential of Zn is at most its element's, and wherever it is lower, the vacancy costs less by as much.", "This functional tends to spread holes that may really be localised, with a distortion and a deep level, and no starting structure was made to localise a single one.", "Only the neutral defect was calculated, though in a crystal with a gap a charged one may cost less.", "The remaining notes are on the crystal's structure and ground state.", "r²SCAN puts Cu's and Ag's filled d levels too high, so such a compound's gap is typically 0.6 to 1.1 eV too narrow, and can close."], "caution": "Some of these results are doubtful; see the notes after them.", "structure": {"cell": {"a": 7.454, "b": 7.086, "c": 6.503}, "sites": [["Ag", "4b", 0.242, 0.1668, 0], ["Zn", "2a", 0, 0.3572, 0.4791], ["Ge", "2a", 0, 0.6607, 0.9846], ["S", "2a", 0, 0.3774, 0.8408], ["S", "2a", 0, 0.6516, 0.3269], ["S", "4b", 0.2446, 0.823, 0.8866]], "relaxed_in": "r²SCAN", "starting_structure": "a calculated one from the Alexandria database"}, "values": {"formation_energy_with_its_atom_put_in_its_element_eV": 3.07, "the_same_with_no_atom_moved_eV": 3.54, "element_as": "hcp Zn (space group P6_3/mmc)", "change_of_net_moment_muB": 0.0}, "ground_state": {"method": "r²SCAN", "program": "dft", "energy_above_hull_meV_per_atom": 13, "magnetic_order": "none"}, "notes_on_the_results": {"notes": ["Relaxing moves the nearest atoms: 4 S by between 0.23 Å inwards and 0.02 Å outwards. The only distance that shortens by 0.4 Å or more, to under 3.6 Å, is Ag–Ag, from 3.85 to 3.31 Å.", "The crystal's gap in r²SCAN is 1.20 eV, and the vacancy leaves 2.0 holes in the valence band or near it. Electrons or holes crowd the band of so small a cell, and an estimate of that, 0.18 eV, has been taken off the energy. Even so, the vacancy's energy can lie 0.5 eV from a lone one's.", "A learned potential (PET-OMat) gave DFT its first guess, and found no other low minimum by pushing the atoms around this vacancy. From the undistorted crystal, DFT reached the same energy. Four further starting structures for DFT had a new bond between two of the vacancy's anions. Those gave no clearly lower form. Also relaxed: the same site from a starting structure with bonded anions, 0.53 eV higher (its largest move is S's 0.99 Å and its shortest new contact is S–S at 2.09 Å). A hybrid might put the form with bonded anions lowest, since a functional without exact exchange favours holes that are spread out. HSE with 34.5% exact exchange and spin–orbit coupling puts the Te–Te pair of CdTe's Cd vacancy 0.52 eV under the tetrahedral form (Kavanagh et al., arXiv:2103.00984).", "The remaining notes are on the crystal's structure and ground state.", "The crystal lies 13 meV per atom above another structure of this formula, one from the Materials Project in space group I-4."]}, "run_times": {"this_property": ["The learned potential PET-OMat, relaxations of a supercell with a vacancy (63 atoms, 1 defect position): 28 s on 16 vCPUs (AMD EPYC).", "r²SCAN relaxation in a fixed cell, 7 runs (4 k-points): from 33 s (63 atoms, 6 steps) to 62 s (63 atoms, 9 steps) on 16 vCPUs (Intel Xeon), summing to 4.7 min.", "r²SCAN single point, 13 runs (63 atoms): from 27 s to 2.2 min (both of those: 4 k-points, spin-polarised) on 16 vCPUs (Intel Xeon), summing to 15 min.", "r²SCAN single point, 3 runs: from 16 s (16 atoms, 16 k-points) to 69 s (63 atoms, 4 k-points) on 4 vCPUs (Intel Xeon), summing to 2.0 min.", "Together these used 5.4 vCPU-hours.", "Its runs, timed or not, include those on the perfect crystal, but not any shared ones behind its element's energy."]}}